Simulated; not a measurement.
{"formula": "TiRhAs", "space_group": "F-43m", "property": "electronic permittivity and Born charges", "method": {"name": "HSE06 perturbation theory, with the ions held, on the structure from r²SCAN", "program": "dft", "known_error": "In our tests of HSE06 on 19 crystals without moments, the electronic permittivity was typically 2% from the measured one, and at worst 35% too low."}, "notes": ["The indices and the reflectance, at normal incidence, hold well below the gap and above the vibrations, and the polarisability is by Clausius and Mossotti's relation.", "The structure's stability wasn't tested in HSE06."], "caution": "Some of these results are doubtful; see the notes after them.", "values": {"electronic_permittivity": 15.6, "refractive_index": 3.95, "principal_refractive_indices": [3.946, 3.946, 3.946], "birefringence": 0.0, "reflectance_below_the_gap": 0.355, "electronic_polarisability_Å3_per_formula_unit": 9.94, "electronic_permittivity_tensor": [[15.6, 0, 0], [0, 15.6, 0], [0, 0, 15.6]], "born_charges_e": [{"site": "Ti", "mean": 3.42}, {"site": "Rh", "mean": -4.95}, {"site": "As", "mean": 1.53}]}, "structure": {"cell": {"a": 5.856}, "sites": [["Ti", "4a", 0, 0, 0], ["Rh", "4c", 0.25, 0.25, 0.25], ["As", "4b", 0.5, 0.5, 0.5]], "relaxed_in": "r²SCAN", "starting_structure": "a calculated one from the Open Quantum Materials Database"}, "ground_state": {"method": "r²SCAN", "program": "dft", "energy_above_hull_meV_per_atom": 0, "magnetic_order": "none"}, "notes_on_the_results": {"notes": ["Where the gap without exact exchange is narrow or closed, as it is here, HSE06's electronic permittivity can be far off.", "The remaining notes are on the crystal's structure and ground state.", "At its size, the gap in r²SCAN is typically 20 to 40% too narrow, by our tests, and can be under half the real one."]}, "run_times": {"this_property": ["HSE06 single point (3 atoms, 5×5×5 k-mesh): 8 s on 16 vCPUs (Intel Xeon).", "HSE06 DFPT permittivity and Born charges with their ground state (3 atoms, 5×5×5 k-mesh, further k-points of its own for the field's response): 17 s on 16 vCPUs (Intel Xeon).", "Together these used 6.7 vCPU-minutes."]}}